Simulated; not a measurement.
{"formula": "V3MoRh4", "space_group": "Pmma", "property": "electric field gradients and quadrupole couplings", "method": {"name": "r²SCAN", "program": "dft", "known_error": "In our tests on 74 crystals, none a known magnet or with a U, 83 quadrupole couplings lay typically 10% from the measured ones, but small ones can be far off, and in four salts with nearly degenerate d orbitals Fe's Mössbauer splittings were mostly 1.6 to 3 times too large."}, "notes": ["The gradients are for atoms at rest. Vzz is the tensor's principal value of largest size. A coupling is the size of eQVzz/h, for the isotope's tabulated quadrupole moment Q (Stone, IAEA, INDC(NDS)-0833, 2021). A site's number counts its element's sites in the structure's order.", "The gradients are those of the magnetic state, whose order, uneven filling of the orbitals or slight distortion can give a site a gradient or an asymmetry that the structure's symmetry forbids. Where it makes a site's atoms differ, the largest is given. An NQR line leaves out the hyperfine field of that order, which would split it.", "The remaining notes are on the crystal's structure and ground state.", "r²SCAN can give a metal moments that are too large, or that the real one lacks, and can choose the wrong order."], "caution": "Some of these results are doubtful; see the notes after them.", "values": {"sites": {"V1": {"Vzz_1e21_V_per_m2": 1.35, "asymmetry": 0.46, "Vzz_axis": "along c", "isotope": "51V", "quadrupole_coupling_size_MHz": 1.7, "highest_NQR_line_MHz": 0.356}, "V2": {"Vzz_1e21_V_per_m2": -0.55, "asymmetry": 0.83, "Vzz_axis": "along b (towards a neighbouring V)", "isotope": "51V", "quadrupole_coupling_size_MHz": 0.692, "highest_NQR_line_MHz": 0.137}, "V3": {"Vzz_1e21_V_per_m2": -1.17, "asymmetry": 0.18, "Vzz_axis": "towards a neighbouring Mo", "isotope": "51V", "quadrupole_coupling_size_MHz": 1.47, "highest_NQR_line_MHz": 0.314}, "Mo": {"Vzz_1e21_V_per_m2": -3.75, "asymmetry": 0.21, "isotope": "95Mo", "quadrupole_coupling_size_MHz": 2.0, "highest_NQR_line_MHz": 0.593}, "Rh1": {"Vzz_1e21_V_per_m2": 3.61, "asymmetry": 0.06}, "Rh2": {"Vzz_1e21_V_per_m2": 0.8, "asymmetry": 0.27}}}, "structure": {"cell": {"a": 8.704, "b": 5.459, "c": 4.637}, "sites": [["V", "2a", 0, 0, 0], ["V", "2e", 0.25, 0, 0.3546], ["V", "2f", 0.25, 0.5, 0.3519], ["Mo", "2b", 0, 0.5, 0], ["Rh", "4h", 0, 0.2479, 0.5], ["Rh", "4k", 0.25, 0.2458, 0.8555]], "relaxed_in": "r²SCAN", "starting_structure": "a calculated one from the Alexandria database"}, "ground_state": {"method": "r²SCAN", "program": "dft", "energy_above_hull_meV_per_atom": 51, "magnetic_order": "antiferromagnetic", "kind_of_order_is_decided_in_this_method": false}, "notes_on_the_results": {"notes": ["At V2, a coarser mesh of k-points changes the gradient by 10%.", "By Löwdin's projections, V1's d orbitals hold 3.84 electrons, and dxy + dx²−y² − (dxz + dyz)/2 − dz² is +0.06, with z along the axis of Vzz; V2's d orbitals hold 3.83 electrons, and dxy + dx²−y² − (dxz + dyz)/2 − dz² is −0.07, with z along the axis of Vzz; V3's d orbitals hold 3.83 electrons, and dxy + dx²−y² − (dxz + dyz)/2 − dz² is −0.04, with z along the axis of Vzz. These counts move charge from anions to cations, so they compare only between sites with like neighbours, and to about 0.03 electron. A positive imbalance makes Vzz more positive, but uneven p orbitals, which aren't counted, often outweigh it.", "At Mo, Rh1 and Rh2, a coarser mesh of k-points may change the gradient by up to a quarter, or by 0.04 × 10²¹ V/m² where it is small.", "Where the asymmetry is near 1, Vzz's sign and axis say little.", "The remaining notes are on the crystal's structure and ground state.", "The magnetic order is undecided, since the lowest states are too close to rank with confidence.", "In its magnetic order, a distortion shifts atoms by up to 0.04 Å, which is averaged out in the structure that is given."]}, "run_times": {"this_property": ["r²SCAN single point with electric field gradients, 2 runs (32 atoms, spin-polarised): 2.6 min (128 k-points) and 4.5 min (240 k-points) on 16 vCPUs (AMD EPYC).", "r²SCAN single point (32 atoms, 240 k-points, spin-polarised): 3.9 min on 16 vCPUs (AMD EPYC).", "Together these used 2.9 vCPU-hours."]}}